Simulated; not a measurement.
{"formula": "Al2VBr8", "space_group": "C2/c", "property": "Bader charges", "method": {"name": "r²SCAN+U+rVV10 (U = 1 eV on V), with Bader's analysis of the density", "program": "our DFT code", "known_error": "In our tests on over 100 crystals, our DFT code's and VASP's mean charges of an element differed by 0.01 e in the median, and by about 0.3 e at most, in perchlorates, where our DFT code's match a calculation with all the electrons."}, "notes": ["A Bader charge is not an oxidation state: in a salt it's usually smaller, and in an alloy it also counts how the atoms share the space.", "Our own script averages the atoms' charges, and gives any maximum of the density on a bond between two like atoms of a non-metal or metalloid to those atoms.", "The remaining notes are on the crystal's structure and ground state.", "In our tests on five chlorides and bromides, the gap in r²SCAN with a U was up to 1.5 eV too narrow.", "r²SCAN+U+rVV10 can choose the wrong magnetic order, or give one to a crystal that really has none."], "structure": {"cell": {"a": 18.051, "b": 7.9, "c": 12.342, "beta": 131.64}, "sites": [["Al", "8f", 0.0877, 0.2532, 0.0326], ["V", "4e", 0, 1.007, 0.25], ["Br", "8f", 0.0734, 0.231, 0.6923], ["Br", "8f", 0.0884, 0.2543, 0.2228], ["Br", "8f", 0.1596, 0.0083, 0.0298], ["Br", "8f", 0.166, 0.4899, 0.0521]], "relaxed_in": "r²SCAN+U+rVV10 (U = 1 eV on V)", "starting_structure": "a guess, made by putting other elements into another crystal's structure, and relaxing or resizing it with learned potentials"}, "values": {"mean_charges_e": {"Al": 2.36, "V": 1.35, "Br": -0.76}, "mean_basin_volumes_Å3": {"Al": 5.4, "V": 12.4, "Br": 38.1}}, "ground_state": {"method": "r²SCAN+U+rVV10", "program": "our DFT code", "energy_above_hull_meV_per_atom": 0, "magnetic_order": "antiferromagnetic"}, "run_times": {"this_property": ["Our DFT code, r²SCAN+U+rVV10 single point with Bader charges (22 atoms, 60 k-points, spin-polarised): 1.8 min on 16 vCPUs (Intel Xeon)."]}}